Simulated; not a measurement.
{"formula": "Y2Fe2O7", "space_group": "Fd-3m", "property": "magnetic ordering temperature, exchange couplings and magnons", "method": {"name": "r²SCAN linear response, with a classical Monte Carlo", "program": "The DFT code and UppASD 6.0.2"}, "notes": ["These values belong to the calculated collinear order, which may well not be the real one, and another order would have others.", "The spins are turned slightly, with all the electrons free to relax, and the energy is mapped on E = −Σ J e·e over pairs of unit vectors, so a positive J favours parallel spins.", "The response leaves out the U with which the crystal was relaxed.", "The model leaves out anisotropy, which can hold a collinear order against a small gain.", "The Curie–Weiss temperature is much rougher than an ordering temperature, and can have the wrong sign where couplings compete.", "A coupling's neighbours are the number of such pairs that an atom of its first site has, on average.", "An element's sites are numbered as they come in the structure.", "The remaining notes are on the crystal's structure and ground state.", "r²SCAN+U can choose the wrong magnetic order, or give one to a crystal that really has none."], "caution": "Some of these results are doubtful; see the notes after them.", "values": {"curie_temperature_K": null, "mean_field_temperature_K": null, "curie_weiss_temperature_K": 57, "model_keeps_the_order": false, "magnon_bandwidth_meV": null, "mean_spins_with_what_they_induce_μB": {"Fe": 4.0}, "chief_couplings": [{"pair": "Fe–Fe", "distance_Å": 3.54, "neighbours": 6, "J_meV": -0.18}, {"pair": "Fe–Fe", "distance_Å": 6.14, "neighbours": 12, "J_meV": 2.44}, {"pair": "Fe–Fe", "distance_Å": 7.08, "neighbours": 6, "J_meV": -2.09}, {"pair": "Fe–Fe", "distance_Å": 7.08, "neighbours": 6, "J_meV": 0.17}, {"pair": "Fe–Fe", "distance_Å": 7.92, "neighbours": 12, "J_meV": 0.19}, {"pair": "Fe–Fe", "distance_Å": 9.37, "neighbours": 24, "J_meV": 0.11}, {"pair": "Fe–Fe", "distance_Å": 10.63, "neighbours": 6, "J_meV": -1.19}, {"pair": "Fe–Fe", "distance_Å": 10.63, "neighbours": 12, "J_meV": 0.16}]}, "structure": {"origin_choice": 2, "cell": {"a": 10.019}, "sites": [["Y", "16c", 0, 0, 0], ["Fe", "16d", 0.5, 0.5, 0.5], ["O", "8a", 0.125, 0.125, 0.125], ["O", "48f", 0.4192, 0.125, 0.125]], "relaxed_in": "r²SCAN+U (U = 2.5 eV on Fe)", "starting_structure": "a calculated one from the Materials Project"}, "ground_state": {"method": "r²SCAN+U", "program": "dft", "energy_above_hull_meV_per_atom": 33, "magnetic_order": "ferromagnetic"}, "notes_on_the_results": {"notes": ["An oxide or a halide without a gap is often a false metal, whose couplings can be far from the real crystal's.", "In this calculation it is a metal. The moment on O2 (0.13 μB) counts as induced, and not as a spin. Induced moments are by Hirshfeld's partitioning.", "All of one atom's couplings add up to: Fe +14.8 meV. The model fades them out between 12 and 24 Å, and each sum is of the faded ones, though the chief couplings are given whole.", "Cooled in UppASD, the model ends in another collinear order, 0.30 meV per spin below this order. That gain is 3.8% of the cooled state's energy. In that state the Fe–Fe pairs at 6.14 Å that are parallel in this order have a mean cosine of +0.33, and the Fe–Fe pairs at 7.08 Å that are parallel in this order have a mean cosine of −0.34.", "In a classical Monte Carlo (UppASD) the cooled state orders at 24 K, against 60 K in mean field. Since that state isn't the collinear order that was calculated, neither of its temperatures is given as a value. Couplings from small turns may not hold so far from the calculated order, so they suggest only that turning some spins would lower it.", "The response is on a k-mesh of 343 points, with a smearing of 0.1 eV.", "A metal's distant couplings converge slowly. In our test on 142 metals of up to 16 atoms, by the force theorem, a k-mesh 1.5 times as fine, with the couplings faded out by 36 Å, changed the mean-field temperature by a median 1%. It changed those stiffnesses and magnon speeds that we would give as values by a median 3%, and one in ten by over 14%, and it reversed the order's stability against small turns in 9 of the metals.", "The remaining notes are on the crystal's structure and ground state.", "The Fe ions lie on a symmetry axis and, by a rough count from the net moment, may have their d level partly filled, and no run started from a Jahn–Teller distortion that alternates from ion to ion. So r²SCAN+U could have missed a gap that needs such a distortion, or an order of the orbitals or charges.", "The crystal comes out as a metal with its U, which suits insulators: a U favours moments, and an order of charges or orbitals that would open a gap can be missed."]}, "run_times": {"this_property": ["r²SCAN single point (22 atoms, 4×4×4 k-mesh, spin-polarised, light settings): 19 s on 4 vCPUs (AMD EPYC).", "r²SCAN single point with exchange couplings (22 atoms, 7×7×7 k-mesh, spin-polarised): 9.7 min on 8 vCPUs (Intel Xeon).", "UppASD, classical Heisenberg Monte Carlo temperature scan with the model's ground state (4 spins and 1,852 couplings per cell, supercells of some thousands of spins): 6.0 min on 2 vCPUs (Intel Xeon).", "Together these used 91 vCPU-minutes."]}}